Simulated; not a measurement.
{"formula": "CeNi2As2", "space_group": "I4/mmm", "property": "magnetic moments under pressure", "method": {"name": "r²SCAN, from cells of slightly less and more volume with the shape and atoms relaxed, at 0 K", "program": "dft", "known_error": "In our tests of r²SCAN on three strongly magnetic metals, the net moment's fall with pressure was within 12% of the measured one in two of them, but three times too small in YFe₂, and in 29 crystals whose d ln m/d ln V was 1 or more, another meta-GGA found no magnetic order in half, and typically differed by a factor of two in the rest."}, "notes": ["The remaining notes are on the crystal's structure and ground state.", "A real form can lie above another if it is made at high pressure or temperature. DFT can also misrank two forms, as r²SCAN puts rutile above anatase, and hcp Co above bcc.", "r²SCAN leaves the 4f electron of trivalent Ce at the Fermi level, which can make an insulator a metal. A partly filled 4f shell has several states in r²SCAN, and a calculation can end in one that is up to 0.1 eV per atom above the lowest.", "r²SCAN can give a metal moments that are too large, or that the real one lacks, and can choose the wrong order."], "caution": "Some of these results are doubtful; see the notes after them.", "structure": {"cell": {"a": 4.061, "c": 10.136}, "sites": [["Ce", "2a", 0, 0, 0], ["Ni", "4d", 0, 0.5, 0.25], ["As", "4e", 0, 0, 0.3662]], "relaxed_in": "r²SCAN", "starting_structure": "a calculated one from the Materials Project"}, "values": {"log_moment_slope_with_log_volume": 1.06, "hydrostatic_bulk_modulus_GPa": 108}, "ground_state": {"method": "r²SCAN", "program": "dft", "energy_above_hull_meV_per_atom": 38, "magnetic_order": "antiferromagnetic"}, "notes_on_the_results": {"notes": ["With 2% less and more volume (steps of 0.02 in ln V), and the shape and atoms relaxed, in the same magnetic order, the pressure changes by +2.28 and −2.05 GPa, which is a bulk modulus of 108 GPa. Each 1% of volume changes a by 0.27% and c by 0.46%.", "The integral of the spin density's size, which is 0.20 μB per atom, changes by −2.11% when squeezed and by +2.12% when stretched, so d ln m/d ln V is 1.06.", "Its elastic constants didn't settle whether the structure is mechanically stable, and these results are for it with its symmetry kept.", "The remaining notes are on the crystal's structure and ground state.", "The crystal lies 38 meV per atom above another structure of this formula, one from the Materials Project in space group P4/nmm."]}, "run_times": {"this_property": ["r²SCAN relaxation in a fixed cell, 8 runs (20 atoms, 288 k-points, spin-polarised): from 3.4 min (1 step) to 8.1 min (5 steps) on 16 vCPUs (AMD EPYC), summing to 49 min."]}}